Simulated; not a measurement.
{"step": "SiHOH* → OH* + SiH*", "face": "Mo(110)", "about": "Part of a network of reactions for the thermal atomic layer deposition of Mo on itself. The slab was cut from the crystal at rev-vdW-DF2's lattice (a = 3.149 Å), and is 6.7 Å thick, with its lowest 50% of atoms held. In rev-vdW-DF2's tests of this slab with Cl, CO and an adatom, a finer k-mesh than the energies' moved an energy of adsorption by up to 0.03 eV (1.5%), a wider cell (where the site was the same) by 0.02 eV (0.8%), and more held layers by 0.02 eV (0.9%), where the percentages are of those energies' mean size. ", "method": "Plane-wave PAW DFT in our DFT code. rev-vdW-DF2 made the structures and vibrations, from starts that learned potentials proposed, and r²SCAN+rVV10, optB88-vdW and RPBE are single points on those structures. optB88-vdW is close kin to rev-vdW-DF2, so their agreement shows little, and RPBE has no dispersion, so it binds large fragments too weakly. A star marks what is adsorbed. Each fragment is alone in its cell on a clean face, where a film that grows is crowded and rough. Energies are electronic, with no zero-point energy unless they say so. The slab is Mo64, with its lowest 32 atoms held, in a cell of 1.12 nm² by 22.5 Å, with a dipole correction. Its k-mesh is 2×2 shifted for structures and 3×3 for energies, which are extrapolated from a Gaussian smearing of 0.2 eV. Each energy had a search for lower electronic states. rev-vdW-DF2's also tested for a magnet, and the other methods have spin only where it found one. Wavenumbers are with the slab held still, so by the reduced mass the stretch of a bond to one of its atoms is too low, by up to about half where that atom is much the lighter. Reactants and products are each at their lowest found, and apart, from runs that aren't among those timed here. Atoms count as bonded within 1.22 times the sum of their covalent radii plus 0.1 Å, and hollows of different stacking aren't told apart.", "search": "The learned potential PET-MAD began 18 scans and 40 guesses with the bonds half made, and refined the lowest, which it also tried at 24 other places. Another learned potential climbed from 32 copies of the lowest tops. DFT tried 4 of the lowest paths, and a lower one may exist. Moves between sites and conformers are taken to be faster than the step. One calculator jumped between all these structures, which is the likely cause of any warning on its trajectory's energy.", "known_errors": ["Against 15 barriers of small molecules on Ru, Rh, Ir and NiAl, derived from measurements (three are those of functionals that match molecular beams, one of them RPBE), the mean absolute error was 0.41 eV (46% of the mean size) in rev-vdW-DF2, 0.50 (55%) in r²SCAN+rVV10, 0.35 (39%) in optB88-vdW and 0.16 (18%) in RPBE. On average rev-vdW-DF2 put the 7 from the gas 0.56 eV (77%) too low, the 5 splittings on the surface 0.29 eV (31%) too low and the 3 recombinations 0.28 eV (22%) too high. In rev-vdW-DF2, 29 differences between them of over 0.2 eV (0.87 on average) were 58% off, and 86% had the right sign. So rev-vdW-DF2 missed our pass mark (0.2 eV and 25%, with differences under 50% off and 85% right in sign). RPBE met it. Trends between faces are barely tested. No measured case had a halogen, a precursor or a large ligand, or was on Mo or a silicide.", "A random 162 steps were searched again on PET-MAD alone, about three times as hard and from another seed. In rev-vdW-DF2 its top was over 0.1 eV lower (about 14% of a typical barrier) in 24, and that much higher in 11. Only 10 of the lower ones were converged saddles that lead to the products, and those were at most 0.5 eV lower.", "As a test of the program alone, VASP made r²SCAN+rVV10 single points on the same structures for 1099 steps of smaller fragments without spin. Its barriers differed from our DFT code's by a mean 0.004 eV (0.6% of their mean size), and by at most 0.03."], "outcome": "The top is a saddle that was converged on DFT's forces, with a negative curvature along its mode. DFT relaxations from its two sides gave the structures before and after it. Those could stop at 0.05 eV/Å, so either may be a shelf and no true minimum.", "top_above_the_reactants_eV": {"rev-vdW-DF2": 0.64, "r²SCAN+rVV10": 0.75, "optB88-vdW": 0.58, "RPBE": 0.89, "range": "0.31 eV, 43% of their mean size (0.17 eV without RPBE)"}, "reaction_energy_eV": {"rev-vdW-DF2": -0.31, "r²SCAN+rVV10": -0.35, "optB88-vdW": -0.35, "RPBE": -0.05, "range": "0.30 eV, 113% of their mean size (0.04 eV without RPBE)", "signs": "agree"}, "rates": {"about": "By transition-state theory, at kT/h over the highest in free energy of the top and the two sides, with no tunnelling, diffusion or count of equivalent paths. Where two fragments meet, a constant is per site, and is to be multiplied by both coverages. The adsorbate's atoms vibrate harmonically on a rigid slab, with imaginary modes and those under 50 cm⁻¹ raised to that, which understates the entropy of what is loosely bound.", "°C": [200, 300, 400], "forward": {"rev-vdW-DF2_zero_point_change_to_the_top_eV": -0.02, "rev-vdW-DF2_prefactor_over_the_top_at_300_°C_per_s": "1.0e+12", "log10_rate_constant_per_s": {"rev-vdW-DF2": [5.4, 6.5, 7.4], "r²SCAN+rVV10": [4.2, 5.6, 6.5], "optB88-vdW": [6.0, 7.0, 7.8], "RPBE": [2.7, 4.3, 5.5], "range": [3.3, 2.7, 2.3], "range_without_RPBE": [1.8, 1.4, 1.3]}}, "backward": {"rev-vdW-DF2_zero_point_change_to_the_top_eV": -0.01, "rev-vdW-DF2_prefactor_over_the_top_at_300_°C_per_s": "7.2e+12", "log10_rate_constant_per_s": {"rev-vdW-DF2": [2.9, 4.7, 5.9], "r²SCAN+rVV10": [1.2, 3.3, 4.7], "optB88-vdW": [3.1, 4.8, 6.0], "RPBE": [3.0, 4.7, 6.0], "range": [1.9, 1.5, 1.3], "range_without_RPBE": [1.9, 1.5, 1.3]}}}, "in_rev-vdW-DF2": {"apart": {"SiHOH*": "Si to 4 Mo; H to 1 Mo", "OH*": "O to 3 Mo", "SiH*": "Si to 4 Mo"}, "along_the_path": {"before": {"eV_against_the_top_on_the_structures_mesh": -0.22, "parting_O1–Si3_Å": 1.85, "bonded": "O to 2 Mo; Si to 3 Mo"}, "top": {"eV_against_the_top_on_the_structures_mesh": 0.0, "parting_O1–Si3_Å": 2.45, "bonded": "O to 2 Mo; Si to 3 Mo"}, "after": {"eV_against_the_top_on_the_structures_mesh": -0.83, "parting_O1–Si3_Å": 3.99, "bonded": "O to 2 Mo; Si to 4 Mo"}}, "at_the_top": {"bonds_to_the_slab_Å": {"O1–Mo(s)": [2.16, 2.2], "Si3–Mo(s)": [2.44, 2.45, 3.01]}, "own_bonds_Å": {"O1–H2": 0.98, "Si3–H4": 1.5}, "bader_charge_e": -0.68, "bader_charges_e": {"O1": -1.19, "H2": 0.55, "Si3": 0.58, "H4": -0.62}, "work_function_eV": {"clean": 4.84, "with_it": 4.6}, "d_band_centre_of_the_bonded_atoms_when_clean_eV": -0.21, "largest_move_of_a_slab_atom_Å": 0.16, "wavenumbers_cm-1": "145i 103 206 242 345 394 426 530 602 656 2091 3557", "structure_Å": "O1 0.00 0.00 1.79; H2 -0.01 -0.75 2.41; Si3 -0.79 2.31 1.93; H4 -0.76 2.22 3.43; Mo(s) -1.35 0.00 0.10; Mo(s) 1.42 -0.10 0.11; Mo(s) -2.32 2.49 0.03; Mo(s) 0.62 2.59 -0.05"}}, "run_times": ["a search for a fragment's poses with the learned potential PET-MAD (68 atoms): 125 s on 16 vCPUs (AMD EPYC).", "a search for a step's saddles with the learned potential PET-MAD (68 atoms): 425 s on 16 vCPUs (AMD EPYC).", "rev-vdW-DF2 search for a saddle and its ends in our DFT code, with the learned potential PET-MAD choosing the steps, 2 runs (68 atoms): 405 to 718 s each on 16 vCPUs (AMD EPYC).", "rev-vdW-DF2 relaxation of a slab in our DFT code (64 atoms): 29 s on 16 vCPUs (AMD EPYC).", "rev-vdW-DF2 single point on a slab in our DFT code, with a search for lower electronic states, 3 runs (64 to 68 atoms): 19 to 376 s each on 16 vCPUs (AMD EPYC).", "r²SCAN+rVV10 single point on a slab in our DFT code, with a search for lower electronic states, 2 runs (64 to 68 atoms): 123 to 185 s each on 16 vCPUs (AMD EPYC).", "optB88-vdW single point on a slab in our DFT code, with a search for lower electronic states, 2 runs (64 to 68 atoms): 37 to 46 s each on 16 vCPUs (AMD EPYC).", "RPBE single point on a slab in our DFT code, with a search for lower electronic states, 2 runs (64 to 68 atoms): 32 to 52 s each on 16 vCPUs (AMD EPYC).", "searches for saddles and their ends with a learned potential, and not DFT (68 atoms): 5 s on one shared H100.", "rev-vdW-DF2 force constants of an adsorbate by finite differences in our DFT code (68 atoms): 385 s on 16 vCPUs (AMD EPYC)."]}